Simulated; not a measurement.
{"formula": "TlAg2InSe4", "space_group": "I-4", "property": "relaxed structure and formation energy", "method": {"name": "r²SCAN+rVV10", "program": "dft"}, "notes": ["A learned potential took the relaxation's first steps, and DFT finished it. No distortion of lower symmetry was looked for, except any that an order of spins or orbitals brings, so the crystal may be unstable against one.", "The values with spin–orbit coupling rest on a further run, with no atom moved. All the others leave it out.", "The hull is built from a list of measured and predicted phases of these elements, in the same method. Most of those were relaxed by a learned potential and then loosely by DFT, which in a few left the potential's cell as it was.", "In our tests the cohesive energies of 22 transition metals missed by 0.4 eV per atom on average, and a compound carries its elements' errors in proportion.", "Without spin–orbit coupling, which lowers free atoms of Tl, Pb, Bi and Po, the cohesive energy is too high.", "A label such as Ag1 counts that element's sites, in the structure's order.", "The formation energy is relative to hcp Tl, fcc Ag, fcc In and trigonal Se.", "Our list of phases has no other structure of this formula, so none was compared.", "r²SCAN+rVV10 puts Cu's and Ag's filled d levels too high, so such a compound's gap is typically 0.6 to 1.1 eV too narrow, and can close."], "caution": "Some of these results are doubtful; see the notes after them.", "structure": {"cell": {"a": 6.13, "c": 11.99}, "sites": [["Tl", "2a", 0, 0, 0], ["Ag", "2b", 0, 0, 0.5], ["Ag", "2c", 0, 0.5, 0.25], ["In", "2d", 0, 0.5, 0.75], ["Se", "8g", 0.2441, 0.2482, 0.6277]], "relaxed_in": "r²SCAN+rVV10", "before_relaxation": {"source": "a calculated one from the Alexandria database", "space_group": "I-4", "cell": {"a": 6.211, "c": 12.265}, "sites": [["Tl", "2a", 0, 0, 0], ["Ag", "2b", 0, 0, 0.5], ["Ag", "2c", 0, 0.5, 0.25], ["In", "2d", 0, 0.5, 0.75], ["Se", "8g", 0.2436, 0.2468, 0.6279]]}}, "values": {"formation_energy_eV_per_atom": -0.355, "energy_above_hull_meV_per_atom": 31, "cohesive_energy_eV_per_atom": 3.12, "band_gap_eV": 0.0, "states_at_fermi_level_per_eV_per_atom": 0.003, "unenhanced_sommerfeld_coefficient_mJ_per_K2_per_mol_of_atoms": 0.007, "density_g_per_cm3": 6.27, "volume_Å3_per_atom": 28.16, "magnetic_order": "none", "formation_energy_with_spin_orbit_eV_per_atom": -0.351, "band_gap_with_spin_orbit_eV": 0.0, "states_at_fermi_level_with_spin_orbit_per_eV_per_atom": 0.001, "dimensions_of_bonding": 3, "is_polar": false, "nearest_neighbours_Å": {"In–Se": 2.6, "Ag–Se": 2.63, "Tl–Se": 2.68}, "neighbours": {"Tl": "4 Se at 2.68 Å [TlSe₄ tetrahedron]", "Ag1": "4 Se at 2.63 Å [AgSe₄ tetrahedron]", "Ag2": "4 Se at 2.63 Å [AgSe₄ tetrahedron]", "In": "4 Se at 2.60 Å [InSe₄ tetrahedron]", "Se": "1 In at 2.60 Å, 2 Ag at 2.63 Å and 1 Tl at 2.68 Å"}, "lowest_mixture_of_other_formulas": [{"formula": "TlInSe2", "space_group": "I4/mcm", "share_of_atoms": 0.5, "formation_energy_eV_per_atom": -0.666, "structure_is_from": "the Materials Project"}, {"formula": "AgSe2", "space_group": "Pa-3", "share_of_atoms": 0.25, "formation_energy_eV_per_atom": -0.088, "structure_is_by_analogy": true}, {"formula": "Ag2Se", "space_group": "P2_12_12_1", "share_of_atoms": 0.25, "formation_energy_eV_per_atom": -0.125, "structure_is_from": "the Materials Project"}], "energy_above_that_mixture_meV_per_atom": 31}, "notes_on_the_results": {"notes": ["The states at the Fermi level are averaged over about 0.1 eV. The mesh of k-points doesn't resolve so few, so they and the Sommerfeld coefficient are only rough.", "Through its 4 Se, Tl shares corners with 8 Ag and 4 In. Through its 4 Se, each Ag shares corners with 4 Tl, 4 Ag (Ag–Se–Ag 109°) and 4 In. Through its 4 Se, In shares corners with 4 Tl and 8 Ag.", "No moments survive from a start with parallel spins.", "Any gap is under 0.05 eV, as the valence and conduction bands touch or nearly do. They are at most 0.01 eV apart.", "With spin–orbit coupling any gap is at most 0.02 eV."], "on_the_method": {"known_error": "On compounds with a large volume per atom in our tests, it missed measured formation enthalpies by 0.06 eV per atom and volumes by 1.7% on average. Its competing phases and elements may have used any of our builds. Put on one zero, their energies agreed within 0.13 meV per atom in nine of ten, but about one magnetic run in fifty ended in another state."}}, "run_times": {"relaxation_and_ground_state": ["The learned potential PET-MAD, first guess at the structure, which DFT may not use (8 atoms): 12 s on 4 vCPUs (AMD EPYC).", "r²SCAN+rVV10 single point, 5 runs (8 atoms): from 9 s (4×4×4 k-mesh, light settings) to 12 s (4×4×4 k-mesh, spin-polarised, light settings) on 4 vCPUs (AMD EPYC), summing to 53 s.", "r²SCAN+rVV10 relaxation (8 atoms, 75 k-points, 5 steps): 12 s on 4 vCPUs (AMD EPYC).", "r²SCAN+rVV10 single point with band energies, 2 runs (8 atoms, 5×5×5 k-mesh): 8 s (bands at 87 k-points) and 21 s (bands at 477 k-points) on 16 vCPUs.", "r²SCAN+rVV10 single point with band energies, 3 runs (8 atoms, 5×5×5 k-mesh): from 13 s (bands at 27 k-points) to 27 s (bands at 18 k-points) on 4 vCPUs, summing to 55 s.", "r²SCAN+rVV10 single point with density of states (8 atoms, 75 k-points, 600-point k-mesh for the density of states): 13 s on 16 vCPUs (AMD EPYC).", "r²SCAN+rVV10+SOC single point with density of states (8 atoms, 75 k-points, 600-point k-mesh for the density of states): 65 s on 16 vCPUs (AMD EPYC).", "r²SCAN+rVV10+SOC single point with band energies (8 atoms, 75 k-points, bands at 10 k-points): 12 s on 16 vCPUs (AMD EPYC).", "Together these used 41 vCPU-minutes."]}}